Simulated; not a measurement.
{"formula": "Ag3NpS4", "space_group": "P2/c", "property": "Mössbauer parameters", "of": {"nucleus": "237Np"}, "method": {"name": "r²SCAN", "program": "dft", "known_error": "In our tests its isomer shifts missed 6 measured ones by 6 mm/s on average, of a range of 92."}, "notes": ["The parameters are for atoms at rest. They are calculated with harder PAW data than usual. Velocities are for the γ ray of 59.54 keV. The coupling is eQVzz, for the ground level's tabulated quadrupole moment Q of +3886 mb (Stone, IAEA, INDC(NDS)-0833, 2021).", "The isomer shift is against NpAl₂, from the density at the nucleus by a straight line that is fitted to the measured shifts of 6 sites. So few sites, of which only one is in a metal, make the known error itself unsure. The one of Np(VI) was missed by 16 mm/s when it was left out of the fit. We haven't compared this nucleus's calculated couplings with measured ones.", "Spin–orbit coupling is left out, which can move the gradients at and beside Np. In our tests it moved some heavy elements' by next to nothing, and Bi's in Bi₂Se₃ by over half.", "The gradients are those of the magnetic state, whose order, uneven filling of the orbitals or slight distortion can give a site a gradient or an asymmetry that the structure's symmetry forbids.", "The remaining notes are on the crystal's structure and ground state.", "A partly filled 5f shell has several states in r²SCAN, and a calculation can end in one that is up to 0.1 eV per atom above the lowest, with another gap and another ranking of the magnetic orders.", "The ground state's moments on neptunium are the spins alone, without the orbital moments that spin–orbit coupling brings. The real moments on neptunium, and their order, may be quite different, or they may vanish.", "r²SCAN puts the filled 5f levels of neptunium too high and the empty ones too low, which can close a gap.", "r²SCAN can give a metal moments that are too large, or that the real one lacks, and can choose the wrong order."], "caution": "The crystal's structure or ground state is in some doubt; see the notes after the results.", "values": {"sites": {"Np": {"isomer_shift_mm_per_s": -3, "quadrupole_coupling_mm_per_s": null}}}, "structure": {"cell": {"a": 6.734, "b": 7.671, "c": 6.84, "beta": 113.09}, "sites": [["Ag", "2e", 0, 0.1377, 0.25], ["Ag", "2e", 0, 0.6378, 0.25], ["Ag", "2f", 0.5, 0.3684, 0.25], ["Np", "2f", 0.5, 0.8535, 0.25], ["S", "4g", 0.2474, 0.3817, 0.4886], ["S", "4g", 0.2569, 0.1092, 0.9864]], "relaxed_in": "r²SCAN", "starting_structure": "a calculated one from the Alexandria database"}, "ground_state": {"method": "r²SCAN", "program": "dft", "energy_above_hull_meV_per_atom": 39, "magnetic_order": "antiferromagnetic"}, "notes_on_the_results": {"notes": ["At Np the calculation gives a quadrupole coupling eQVzz of −10.74 mm/s, from Vzz = −5.49 at 54° to its shortest bond (to S) and η = 0.25, with Vzz in 10²¹ V/m².", "No quadrupole coupling is given as a value, since the f shell may be partly filled, and this calculation can't be relied on for which of its orbitals are filled.", "No hyperfine field is given, since at Np it usually comes mostly from the 5f electrons' orbital moment, which needs spin–orbit coupling.", "The remaining notes are on the crystal's structure and ground state.", "In its magnetic order, a distortion shifts atoms by up to 0.02 Å, which is averaged out in the structure that is given."]}, "run_times": {"this_property": ["r²SCAN single point with electric field gradients, with its SCF unconverged (32 atoms, 150 k-points, spin-polarised, 800 eV cutoff): 45 min on 32 vCPUs (Intel Xeon).", "r²SCAN single point with electric field gradients, with its SCF unconverged (32 atoms, 90 k-points, spin-polarised, 800 eV cutoff): 85 min on 16 vCPUs (Intel Xeon).", "r²SCAN single point with electric field gradients (32 atoms, 150 k-points, spin-polarised, 800 eV cutoff): 72 min on 32 vCPUs (Intel Xeon).", "r²SCAN single point with electric field gradients (32 atoms, 90 k-points, spin-polarised, 800 eV cutoff): 1.8 h on 16 vCPUs (Intel Xeon).", "Together these used 113 vCPU-hours."]}}